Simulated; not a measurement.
{"formula": "HfZr3S8", "space_group": "R-3m", "property": "infrared spectrum", "method": {"name": "r²SCAN+rVV10, from the harmonic vibrations at Γ and the Born charges, with the response to a field in r²SCAN", "program": "dft", "known_error": "In our tests of r²SCAN on 200 measured infrared and Raman lines of 41 crystals, half of the frequencies were within 1.6% and nine in ten within 7%, soft ones worst, but no intensity was compared with a measurement."}, "notes": ["By symmetry, the optical modes are 3A1g + 4Eg, seen in Raman spectra alone; 5A2u + 7Eu, seen in infrared spectra alone; and 2A1u + A2g, seen in neither.", "Only a few kinds of bond are examined in naming a mode's motion, so it may also stretch others.", "The lines are at their harmonic, transverse frequencies. Stability away from Γ wasn't calculated. Intensities are areas, averaged over directions and for a mole of the formula as it's written. A relative one has the largest as 100, and is null where symmetry forbids the line. Brackets give the direction of the field that is absorbed. Only the main shares of the kinetic energy are given.", "The values leave out spin–orbit coupling.", "The remaining notes are on the crystal's structure and ground state.", "The gap in r²SCAN+rVV10 is typically 20 to 30% too narrow, by our tests."], "values": {"infrared_active_lines": 12, "strongest_line_cm-1": 158, "its_intensity_km_per_mol": 8209, "total_intensity_km_per_mol": 9355, "highest_polar_longitudinal_frequency_cm-1": 345, "lines": [{"frequency_cm-1": 56, "symmetry": "A2u (∥ c)", "relative_intensity": 0, "raman_active": false, "kinetic_energy": "Hf 61%, Zr 27%"}, {"frequency_cm-1": 61, "symmetry": "Eu (⊥ c)", "relative_intensity": 0, "raman_active": false, "kinetic_energy": "Zr 84%"}, {"frequency_cm-1": 95, "symmetry": "Eu (⊥ c)", "relative_intensity": 0, "raman_active": false, "kinetic_energy": "Zr 48%, Hf 47%"}, {"frequency_cm-1": 103, "symmetry": "A1u", "relative_intensity": null, "raman_active": false, "kinetic_energy": "Zr 96%"}, {"frequency_cm-1": 158, "symmetry": "Eu (⊥ c)", "relative_intensity": 100, "raman_active": false, "kinetic_energy": "S 61%, Zr 28%", "motion": "stretches Zr–S"}, {"frequency_cm-1": 176, "symmetry": "Eu (⊥ c)", "relative_intensity": 8, "raman_active": false, "kinetic_energy": "Zr 51%, S 42%"}, {"frequency_cm-1": 188, "symmetry": "A2u (∥ c)", "relative_intensity": 0, "raman_active": false, "kinetic_energy": "S 51%, Zr 48%"}, {"frequency_cm-1": 205, "symmetry": "Eu (⊥ c)", "relative_intensity": 0, "raman_active": false, "kinetic_energy": "S 97%"}, {"frequency_cm-1": 210, "symmetry": "A1u", "relative_intensity": null, "raman_active": false, "kinetic_energy": "S 96%", "motion": "stretches Zr–S"}, {"frequency_cm-1": 242, "symmetry": "A2g", "relative_intensity": null, "raman_active": false, "kinetic_energy": "S 100%", "motion": "stretches Zr–S"}, {"frequency_cm-1": 244, "symmetry": "Eg", "relative_intensity": null, "raman_active": true, "kinetic_energy": "S 100%"}, {"frequency_cm-1": 257, "symmetry": "Eg", "relative_intensity": null, "raman_active": true, "kinetic_energy": "S 100%"}, {"frequency_cm-1": 261, "symmetry": "A2u (∥ c)", "relative_intensity": 0, "raman_active": false, "kinetic_energy": "S 83%", "motion": "stretches Hf–S"}, {"frequency_cm-1": 264, "symmetry": "Eu (⊥ c)", "relative_intensity": 0, "raman_active": false, "kinetic_energy": "S 79%, Zr 19%", "motion": "stretches Zr–S"}, {"frequency_cm-1": 273, "symmetry": "Eg", "relative_intensity": null, "raman_active": true, "kinetic_energy": "S 100%"}, {"frequency_cm-1": 273, "symmetry": "A1g", "relative_intensity": null, "raman_active": true, "kinetic_energy": "S 100%", "motion": "stretches Zr–S"}, {"frequency_cm-1": 319, "symmetry": "Eu (⊥ c)", "relative_intensity": 0, "raman_active": false, "kinetic_energy": "S 66%, Zr 27%", "motion": "stretches Zr–S"}, {"frequency_cm-1": 321, "symmetry": "A2u (∥ c)", "relative_intensity": 4, "raman_active": false, "kinetic_energy": "S 63%, Zr 31%", "motion": "stretches Zr–S"}, {"frequency_cm-1": 325, "symmetry": "A1g", "relative_intensity": null, "raman_active": true, "kinetic_energy": "S 100%"}, {"frequency_cm-1": 330, "symmetry": "A2u (∥ c)", "relative_intensity": 0, "raman_active": false, "kinetic_energy": "S 54%, Zr 46%", "motion": "stretches Zr–S"}, {"frequency_cm-1": 330, "symmetry": "Eg", "relative_intensity": null, "raman_active": true, "kinetic_energy": "S 100%", "motion": "stretches Zr–S"}, {"frequency_cm-1": 332, "symmetry": "A1g", "relative_intensity": null, "raman_active": true, "kinetic_energy": "S 100%", "motion": "stretches Hf–S"}]}, "structure": {"cell": {"a": 7.334, "c": 18.008}, "sites": [["Hf", "3a", 0, 0, 0], ["Zr", "9e", 0.5, 0, 0], ["S", "6c", 0, 0, 0.2533], ["S", "18h", 0.1653, 0.8347, 0.0798]], "relaxed_in": "r²SCAN+rVV10", "starting_structure": "a calculated one from the Alexandria database"}, "ground_state": {"method": "r²SCAN+rVV10", "program": "dft", "energy_above_hull_meV_per_atom": 8, "magnetic_order": "none"}, "notes_on_the_results": {"notes": ["The Born charges, as means over directions and each element's atoms, are 4.93 for Hf, 5.22 for Zr and −2.57 for S. A line's dipole needn't follow from the mean Born charges, since their principal values run from 1.83 to 6.47 for Hf, from 1.99 to 6.85 for Zr and from −3.40 to −0.98 for S.", "The remaining notes are on the crystal's structure and ground state.", "The crystal's relaxation began in space group C2/m with 12 atoms in the primitive cell, and ended within 0.03 Å of the higher symmetry of space group R-3m."]}, "run_times": {"this_property": ["r²SCAN+rVV10 finite-difference Γ-point phonons with their ground state (12 atoms, 72 k-points): 1.8 min on 16 vCPUs (AMD EPYC).", "r²SCAN DFPT permittivity and Born charges with their ground state (12 atoms, 72 k-points, 6×6×6 k-mesh for the density and further k-points of its own for the field's response): 76 s on 16 vCPUs (AMD EPYC).", "Together these used 49 vCPU-minutes."]}}